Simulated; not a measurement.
{"formula": "Tl2CeP2S7", "space_group": "P2_1/c", "property": "relaxed structure and ground state", "method": {"name": "PBE0", "program": "The DFT code and perhaps", "in_general": "The crystal is relaxed with density functional theory in a plane-wave PAW code, using PBE0, a hybrid functional with a quarter of exact exchange, with spin. DFT starts from a learned potential's guess (PET-MAD or PET-OMat) where that lies near the starting structure, and from the starting structure too where the guess goes far. A few collinear magnetic orders are tried wherever a moment survives, and the relaxation keeps the starting symmetry unless such an order lowers it. All this is at 0 K, for perfectly ordered crystals, without zero-point energy, spin–orbit coupling, a Hubbard U or long-range dispersion forces. Here r²SCAN relaxes each crystal first and searches its magnetic orders. PBE0 then relaxes it again on a coarser k-mesh, and its energy is corrected to the usual mesh by the change that r²SCAN shows between the two. In HSE06, where we tested it, that leaves an error of about 2 meV per atom in an insulator, and up to 20 in a metal. Where both functionals give a crystal no moments and a gap of over 0.15 eV, and r²SCAN shows that the coarser mesh displaces its structure, that is corrected in the same way.", "caveats": ["Elemental Ce has several states of the f electrons in PBE0, and we haven't checked that the lowest is found. So a formation energy is less sure than usual.", "Spin–orbit coupling, which is left out, may narrow this gap. In our tests on 202 insulators with thallium, pooled over methods from PBE and r²SCAN to hybrids and G₀W₀, it took 0.15 eV off the gap in the median, and up to 1.0."]}, "notes": ["Ce's 4f electrons are in the valence. Functionals often place such levels poorly, and we haven't tested PBE0 on them.", "Elemental Ce has several states of the f electrons in PBE0, and we haven't checked that the lowest is found. So a formation energy is less sure than usual."], "structure": {"cell": {"a": 9.736, "b": 6.78, "c": 21.078, "beta": 109.94}, "sites": [["Tl", "4e", 0.2023, 0.0215, 0.3252], ["Tl", "4e", 0.2356, 0.5297, 0.492], ["Ce", "4e", 0.3387, 0.0321, 0.6542], ["P", "4e", 0.0214, 0.0062, 0.4519], ["P", "4e", 0.4429, 0.5099, 0.3339], ["S", "4e", 0.0643, 0.2445, 0.5982], ["S", "4e", 0.0906, 0.7412, 0.0987], ["S", "4e", 0.2366, 0.0079, 0.7677], ["S", "4e", 0.2399, 0.0237, 0.4804], ["S", "4e", 0.4153, 0.0582, 0.2176], ["S", "4e", 0.4675, 0.7408, 0.3987], ["S", "4e", 0.4933, 0.2389, 0.8922]], "relaxed_in": "PBE0", "starting_structure": "a measured one from the Crystallography Open Database", "before_relaxation": {"space_group": "P2_1/c", "cell": {"a": 9.27, "b": 6.675, "c": 20.486, "beta": 108.41}, "sites": [["Tl", "4e", 0.1752, 0.008, 0.313], ["Tl", "4e", 0.2458, 0.5123, 0.4899], ["Ce", "4e", 0.3383, 0.0226, 0.6518], ["P", "4e", 0.0329, 0.0063, 0.4533], ["P", "4e", 0.4324, 0.5118, 0.3349], ["S", "4e", 0.0519, 0.2447, 0.6005], ["S", "4e", 0.0733, 0.7485, 0.0998], ["S", "4e", 0.2194, 0.0004, 0.7659], ["S", "4e", 0.2609, 0.0204, 0.4885], ["S", "4e", 0.4106, 0.0529, 0.2159], ["S", "4e", 0.4497, 0.7477, 0.3991], ["S", "4e", 0.4736, 0.238, 0.8943]]}}, "values": {"volume_Å3_per_atom": 27.25, "density_g_per_cm3": 4.24, "formation_energy_eV_per_atom": -0.907, "band_gap_eV": 3.98, "least_direct_gap_eV": 3.99, "magnetic_order": "ferromagnetic", "net_spin_moment_μB_per_formula_unit": 1.0, "largest_atomic_spin_moment_μB": 0.98}, "measured": ["Measured at 175 K: a = 9.270 Å, b = 6.675 Å, c = 20.486 Å and β = 108.41° (McGuire et al., Chemistry of Materials, 2005; COD 4000520). The relaxed volume is 8.8% larger. In the measured cell, the relaxed fractional coordinates put the farthest atom 0.31 Å from its measured place."], "notes_on_the_results": {"notes": ["Relaxed Tl₂CeP₂S₇: space group P2_1/c, 48 atoms in the primitive cell, 27.25 Å³ per atom, 4.24 g/cm³", "Neighbours: Tl1 has 5 S at 3.15 to 3.57 Å [2 more S at 3.84 to 3.93 Å]. Tl2 has 9 S at 3.25 to 3.75 Å [1 more S at 4.20 Å]. Ce has 8 S (7 at 2.89 to 3.06 and 1 at 3.46 Å). P1 has 3 S (1 at 2.01 and 2 at 2.02 Å) and 1 P at 2.21 Å. P2 has 4 S (1 at 2.02, 2 at 2.04 and 1 at 2.05 Å). S1 has 1 P at 2.02 Å, 1 Ce at 2.91 Å and 2 Tl at 3.27 and 3.75 Å. S2 has 1 P at 2.02 Å, 1 Ce at 2.95 Å and 2 Tl at 3.41 and 3.66 Å. S3 has 1 P at 2.02 Å, 1 Ce at 2.89 Å and 1 Tl at 3.47 Å. S4 has 1 P at 2.01 Å, 3 Tl (1 at 3.17, 1 at 3.36 and 1 at 3.44 Å) and 1 Ce at 3.46 Å. S5 has 1 P at 2.05 Å, 2 Ce at 3.00 and 3.06 Å and 1 Tl at 3.57 Å. S6 has 1 P at 2.04 Å, 1 Ce at 2.94 Å and 3 Tl (1 at 3.16, 1 at 3.53 and 1 at 3.75 Å). S7 has 1 P at 2.04 Å, 1 Ce at 2.94 Å and 2 Tl at 3.15 and 3.25 Å. The shortest Ce–P distance is 3.47 Å and Tl–P 3.67 Å.", "Formation energy: −0.907 eV per atom, from hcp Tl (space group P6_3/mmc), double hcp Ce (space group P6_3/mmc, ferromagnetic in the lowest state that our search found in PBE0; PBE0 puts this form 16 meV per atom lower than fcc Ce), black P (space group Cmce; measured enthalpies usually start from red P or else from white P, which lies higher) and orthorhombic S₈ (space group Fddd).", "Magnetism: ferromagnetic, with a net moment of 1.00 μB per formula unit (μ₀M = 0.036 T). The moments within atomic spheres, whose radii are about 0.4 of each atom's shortest bond and so grow with it, are Ce 0.98 μB. This order is the lowest that a search in r²SCAN found from six collinear starts. PBE0 didn't give both parallel and opposed spins in states that can be compared, so no energy between orders is given.", "r²SCAN had relaxed the crystal to 26.38 Å³ per atom.", "Band gap (PBE0): 3.98 eV, indirect, from Γ to the zone-boundary point k = (0.5, 0, 0). Both edges belong to the majority spin. The least direct gap within one spin is 3.99 eV, at the zone-boundary point k = (0.5, 0, 0). Spin–orbit coupling, which is left out, may narrow this gap. In our tests on 202 insulators with thallium, pooled over methods from PBE and r²SCAN to hybrids and G₀W₀, it took 0.15 eV off the gap in the median, and up to 1.0. On this structure r²SCAN's gap is 0.97 eV, and direct. Here k is in the reciprocal axes of the conventional cell."]}, "run_times": {"this_calculation": ["The learned potential PET-MAD, first guess at the structure, which DFT may not use (48 atoms): 18 s on 4 vCPUs (AMD EPYC).", "r²SCAN single point, 9 runs (48 atoms): from 95 s to 11 min (both of those: 12 k-points, spin-polarised, light settings) on 16 vCPUs, summing to 53 min.", "r²SCAN single point (48 atoms, 48 k-points, spin-polarised): 17 min on 32 vCPUs (Intel Xeon).", "r²SCAN relaxation, with its SCF unconverged, 2 runs (48 atoms, spin-polarised): 5.8 min (18 k-points) and 9.0 min (36 k-points) on 16 vCPUs (AMD EPYC).", "r²SCAN relaxation, 2 runs (48 atoms, spin-polarised): 15 min (36 k-points, 2 steps) and 37 min (18 k-points, 14 steps) on 32 vCPUs (AMD EPYC).", "r²SCAN relaxation (48 atoms, 36 k-points, spin-polarised, 2 steps): 34 min on 16 vCPUs (Intel Xeon).", "PBE0 single point, 5 runs (48 atoms, spin-polarised): from 33 min (4 k-points) to 2.4 h (6 k-points) on 32 vCPUs, summing to 8.1 h.", "PBEsol+U single point, with its SCF unconverged, 4 runs (48 atoms, 4 k-points, spin-polarised): 9.0 to 21 min each on 4 vCPUs (AMD EPYC), summing to 58 min.", "PBEsol+U single point, 2 runs (48 atoms, 4 k-points, spin-polarised): 5.5 to 5.8 min each on 16 vCPUs (AMD EPYC).", "PBEsol+U single point, 2 runs (48 atoms, 4 k-points, spin-polarised): 68 to 70 s each on 4 vCPUs (AMD EPYC).", "PBEsol+U search for the lowest filling of the orbitals, 2 runs (48 atoms, 4 k-points, spin-polarised, light settings): 3.7 to 4.9 min each on 4 vCPUs (AMD EPYC).", "PBE0 relaxation (48 atoms, 6 k-points, spin-polarised, 12 steps): 8.5 h on 32 vCPUs (AMD EPYC).", "PBE0 relaxation, with its SCF unconverged (48 atoms, 6 k-points, spin-polarised): 4.3 min on 32 vCPUs (AMD EPYC).", "PBE0 relaxation, unfinished (48 atoms, 6 k-points, spin-polarised): 10 h on 32 vCPUs (AMD EPYC).", "r²SCAN single point with band energies, 2 runs (48 atoms, 36 k-points, spin-polarised): 9.1 min (bands at 36 k-points) and 10 min (bands at 58 k-points) on 16 vCPUs (AMD EPYC).", "PBE0 single point with band energies (48 atoms, 4 k-points, bands at 3 k-points, spin-polarised): 60 min on 32 vCPUs (AMD EPYC).", "Together these used 963 vCPU-hours."]}}